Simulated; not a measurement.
{"material": "P6/mmm YB₂(10-10) on Pnma Co₂Si(100)", "family": "joints between two conductors", "design": {"substrate": "Co2Si", "film": "YB2", "fit": 1}, "method": "One abrupt interface between two stoichiometric slabs in vacuum, at 0 K, with the film strained to the substrate. Indices are on the axes of each space group's standard setting. Each crystal was relaxed beforehand in r²SCAN+rVV10 in VASP. The learned potential PET-MAD ranked its faces and endings, and with D3 chose the arrangement, and but for magnetic metals and some other magnets set the film's thinning and inner displacements and each slab's far face, which DFT holds as they are. r²SCAN+rVV10 in our DFT code (PAW, 480 eV, dipole correction) relaxed up to 6 Å on each side of the interface, and the same atoms of each slab alone, for up to three pairs of endings. The values are those of the pair with the highest work of separation less the cost of its two cuts, which is the potential's less what the bare slabs gain in DFT.", "check_against_measurements": {"summary": "The works were compared with published values for 30 pairs. The 6 pairs of solid elements, whose values rest on estimated surface energies, were 0.27 J/m² off (root mean square), but the 24 of a metal on a carbide, nitride or boride, mostly measured as liquid drops and then raised by 28% (the median by which the solid metals' calculated surface energies exceed their liquids' measured surface tensions), were 1.3 J/m² too high on average, and their differences hardly beat predicting none (1.15 against 1.26 J/m²). The work functions of 41 faces, nearly all of elements, were 0.31 eV off, and 0.11 eV too low on average. Works between other compounds, and the distance, are unchecked. About a fifth of the library was added after this comparison: most of its magnets, ordered alloys and semimetals, every crystal of over 24 atoms, and those with Pr, Nd or a noble gas.", "properties": {"work of separation": {"bar": "missed, with an error in a change of 1.18 J/m², against a bar of 0.45 and 1.44 for predicting no change", "least_change_taken_as_resolved": "1.45 J/m²"}, "contact potential": {"bar": "missed, with an error in a change of 0.41 eV, against a bar of 0.30 and 0.82 for predicting no change", "least_change_taken_as_resolved": "0.45 eV"}}}, "warnings": ["Co₂Si is taken to have no magnetic order, and so has no spin here, whether or not r²SCAN would give it a moment.", "Nothing tests how far the two crystals would react in time, or whether this interface could be grown. Other faces, endings or oxygen contents can give very different values."], "caution": "Some of these results are doubtful; see the notes after them.", "substrate": {"formula": "Co2Si", "space_group": "Pnma", "lattice_lengths_A": [4.798, 3.659, 6.982], "face": "(100)", "cells_in_the_ending": 1, "outer_planes_before_relaxing": "Co, Co at 0.4 Å, CoSi at 1.1 Å, CoSi at 1.7 Å", "on_the_relaxed_bare_face": "each element's outermost atom lies at a depth of 0.0 Å for Co and 0.8 Å for Si", "bare_work_function_eV": 4.05}, "film": {"formula": "YB2", "space_group": "P6/mmm", "lattice_lengths_A": [3.296, 3.296, 3.86], "face": "(10-10)", "cells_in_the_ending": 1, "outer_planes_before_relaxing": "B, B at 1.0 Å, Y at 1.9 Å, B at 2.9 Å", "on_the_relaxed_bare_face": "each element's outermost atom lies at a depth of 0.0 Å for B and 1.5 Å for Y", "note": "The lattice lengths are the unstrained crystal's, and the bare levels the strained film's.", "bare_work_function_eV": 4.88}, "fit": "4 cells of YB₂(10-10) on 2 of Co₂Si(100), with [2-423] along [010], in 51.1 Å² and 120 atoms; the film is strained by +4.9% and −4.2% in the plane and +0.1% along its normal", "values": {"work_of_separation_J_per_m2": 6.05, "shortest_distance_across_A": 1.9, "contact_potential_eV": 0.83}, "standard_errors": {}, "definitions": {"work_of_separation_J_per_m2": "The energy to part the interface into two relaxed slabs, with the film still strained.", "shortest_distance_across_A": "The shortest distance between an atom of the substrate and one of the film.", "contact_potential_eV": "The film's work function less the substrate's, on the bare faces that join."}, "search": ["the learned potential PET-MAD, with D3's dispersion, relaxed 72 placings of 9 pairs of endings, and has a work of separation of 6.47 J/m² for this one", "Co₂Si ends, before relaxing and in one cell of its face, in Co, Co at 0.4 Å, CoSi at 1.1 Å, CoSi at 1.7 Å", "YB₂ ends, before relaxing and in one cell of its face, in B, B at 1.0 Å, Y at 1.9 Å, B at 2.9 Å"], "other_endings": ["in the same DFT with Co₂Si ending in Co, CoSi at 0.7 Å, CoSi at 1.3 Å, Co at 2.0 Å, which ranks 0.86 J/m² behind: contact potential +0.48 eV and work of separation 5.07 J/m², with a bare work function of 4.40 eV for Co₂Si and B–Co nearest across (its joined cell's furthest atom, of B, moved 1.98 Å; less sure, for a rearranged joined cell and the start of a reaction or of mixing)", "in the same DFT with Co₂Si ending in CoSi, CoSi at 0.7 Å, Co at 1.4 Å, Co at 1.8 Å, which ranks 1.36 J/m² behind: contact potential +0.12 eV and work of separation 4.69 J/m², with a bare work function of 4.77 eV for Co₂Si and B–Co nearest across (its joined cell's furthest atom, of Co, moved 0.70 Å; less sure, for the start of a reaction or of mixing)"], "bonding": "shortest distance across 1.90 Å (B–Co, the film's atom first); contacts within 1.17 times their covalent radii and 0.7 Å of both atoms' shortest: B–Co 37.2 per nm² at 1.90–2.40 Å, B–Si 5.9 per nm² at 2.11–2.22 Å, Y–Co 3.9 per nm² at 2.74–2.82 Å", "structure": {"cell_A": [[-7.319, 0.0, 0.0], [-3.659, -6.982, 0.0], [0.0, 0.0, 38.4]], "symbols": "Co Si Si Co Co Co Co Si Si Co Co Co Co Si Si Co Co Co Co Si Si Co Co Co Co Si Si Co Co Co Co Si Si Co Co Co Co Si Si Co Co Co Co Si Si Co Co Co Co Si Si Co Co Co Co Si Si Co Co Co Y B B Y B B Y B B Y B B Y B B Y B B Y B B Y B B Y B B Y B B Y B B Y B B Y B B Y B B Y B B Y B B Y B B Y B B Y B B Y B B", "substrate_atoms": 60, "positions_from_the_learned_potential_A": [[-6.41, -6.5, 6.74], [-6.4, -4.27, 6.86], [-4.58, -0.69, 7.32], [-4.57, -3.04, 7.47], [-4.57, -5.37, 7.97], [-6.4, -1.58, 8.32], [-6.4, -3.94, 9.09], [-6.4, -6.28, 9.08], [-4.57, -2.75, 9.68], [-4.58, -0.44, 9.72], [-4.57, -5.04, 10.39], [-6.4, -1.95, 10.75], [-6.4, -6.54, 11.37], [-6.4, -4.23, 11.52], [-4.57, -0.74, 12.0], [-4.57, -3.04, 12.13], [-4.59, -5.45, 12.78], [-6.4, -1.54, 13.14], [-6.41, -3.94, 13.81], [-6.41, -6.23, 13.95], [-4.58, -2.77, 14.36], [-4.58, -0.46, 14.51], [-4.53, -4.98, 15.23], [-6.36, -1.99, 15.56], [-6.44, -6.6, 16.21], [-6.42, -4.34, 16.28], [-4.57, -0.83, 16.73], [-4.83, -3.21, 17.39], [-4.58, -5.63, 17.59], [-6.4, -1.31, 18.03], [-10.06, -6.5, 6.74], [-2.74, -4.27, 6.86], [-0.92, -0.69, 7.32], [-8.23, -3.04, 7.47], [-8.23, -5.37, 7.97], [-2.75, -1.58, 8.32], [-2.74, -3.94, 9.09], [-10.06, -6.28, 9.08], [-8.23, -2.75, 9.68], [-0.92, -0.44, 9.72], [-8.23, -5.04, 10.39], [-2.74, -1.95, 10.75], [-10.06, -6.54, 11.37], [-2.74, -4.23, 11.52], [-0.91, -0.74, 12.0], [-8.23, -3.04, 12.13], [-8.22, -5.46, 12.78], [-2.75, -1.52, 13.12], [-2.74, -3.94, 13.77], [-10.06, -6.24, 13.86], [-8.22, -2.76, 14.41], [-0.91, -0.43, 14.46], [-8.29, -5.0, 15.2], [-2.76, -2.07, 15.47], [-10.02, -6.53, 16.15], [-2.81, -4.2, 16.6], [-0.89, -0.84, 16.6], [-8.16, -3.06, 16.95], [-8.26, -5.39, 17.67], [-2.68, -1.77, 17.74], [-6.06, -5.4, 31.66], [-5.6, -2.79, 30.54], [-6.98, -3.66, 29.71], [-7.44, -6.28, 28.75], [-6.98, -3.66, 27.74], [-8.35, -4.54, 26.83], [-6.07, -5.41, 25.87], [-5.61, -2.79, 24.91], [-6.98, -3.66, 23.98], [-7.43, -6.26, 23.03], [-6.96, -3.66, 22.09], [-8.32, -4.5, 21.11], [-5.99, -5.4, 20.11], [-5.61, -2.7, 19.38], [-6.82, -3.56, 18.34], [-3.32, -3.66, 31.66], [-2.86, -1.05, 30.54], [-4.23, -1.92, 29.71], [-4.69, -4.54, 28.75], [-4.24, -1.92, 27.74], [-5.61, -2.79, 26.83], [-3.32, -3.66, 25.87], [-2.86, -1.04, 24.91], [-4.24, -1.92, 23.98], [-4.68, -4.53, 22.99], [-4.24, -1.91, 22.11], [-5.55, -2.82, 21.18], [-3.27, -3.86, 19.78], [-2.94, -1.08, 19.54], [-4.37, -1.76, 18.65], [-7.89, -1.91, 31.66], [-3.77, -6.29, 30.54], [-1.49, -0.17, 29.71], [-1.95, -2.79, 28.75], [-1.49, -0.17, 27.74], [-2.86, -1.05, 26.83], [-7.9, -1.92, 25.87], [-3.78, -6.28, 24.91], [-1.49, -0.17, 23.98], [-1.96, -2.81, 22.99], [-1.5, -0.17, 22.12], [-2.9, -1.02, 21.24], [-7.95, -2.0, 20.18], [-3.85, -6.59, 19.29], [-1.68, -0.27, 18.5], [-5.15, -0.17, 31.66], [-8.35, -4.54, 30.54], [-9.72, -5.41, 29.71], [-6.52, -1.05, 28.75], [-9.72, -5.41, 27.74], [-3.78, -6.28, 26.83], [-5.15, -0.17, 25.87], [-8.35, -4.54, 24.91], [-9.72, -5.41, 23.98], [-6.52, -1.06, 23.02], [-9.73, -5.41, 22.05], [-3.8, -6.36, 21.15], [-5.16, -0.03, 20.2], [-8.11, -4.49, 19.35], [-10.03, -6.1, 18.1]], "relaxed_positions_A": [[-6.41, -6.5, 6.74], [-6.4, -4.27, 6.86], [-4.58, -0.69, 7.32], [-4.57, -3.04, 7.47], [-4.57, -5.37, 7.97], [-6.4, -1.58, 8.32], [-6.4, -3.94, 9.09], [-6.4, -6.28, 9.08], [-4.57, -2.75, 9.68], [-4.58, -0.44, 9.72], [-4.57, -5.04, 10.39], [-6.4, -1.95, 10.75], [-6.4, -6.54, 11.37], [-6.4, -4.23, 11.52], [-4.57, -0.74, 12.0], [-4.57, -3.04, 12.13], [-4.59, -5.45, 12.79], [-6.4, -1.54, 13.16], [-6.42, -3.95, 13.8], [-6.42, -6.23, 13.95], [-4.58, -2.77, 14.36], [-4.59, -0.47, 14.53], [-4.53, -4.95, 15.25], [-6.36, -2.02, 15.59], [-6.45, -6.59, 16.18], [-6.42, -4.35, 16.34], [-4.58, -0.81, 16.77], [-4.82, -3.19, 17.42], [-4.56, -5.66, 17.6], [-6.44, -1.3, 18.06], [-10.06, -6.5, 6.74], [-2.74, -4.27, 6.86], [-0.92, -0.69, 7.32], [-8.23, -3.04, 7.47], [-8.23, -5.37, 7.97], [-2.75, -1.58, 8.32], [-2.74, -3.94, 9.09], [-10.06, -6.28, 9.08], [-8.23, -2.75, 9.68], [-0.92, -0.44, 9.72], [-8.23, -5.04, 10.39], [-2.74, -1.95, 10.75], [-10.06, -6.54, 11.37], [-2.74, -4.23, 11.52], [-0.91, -0.74, 12.0], [-8.23, -3.04, 12.13], [-8.23, -5.47, 12.78], [-2.74, -1.53, 13.15], [-2.74, -3.95, 13.77], [-10.05, -6.23, 13.89], [-8.23, -2.75, 14.42], [-0.9, -0.43, 14.45], [-8.28, -4.98, 15.22], [-2.79, -2.09, 15.51], [-10.02, -6.51, 16.17], [-2.81, -4.21, 16.66], [-0.9, -0.82, 16.59], [-8.16, -3.04, 16.96], [-8.28, -5.37, 17.71], [-2.69, -1.68, 17.8], [-6.04, -5.44, 31.71], [-5.58, -2.83, 30.59], [-6.96, -3.7, 29.76], [-7.41, -6.32, 28.8], [-6.96, -3.7, 27.78], [-8.33, -4.57, 26.88], [-6.04, -5.44, 25.92], [-5.59, -2.82, 24.96], [-6.96, -3.7, 24.03], [-7.41, -6.3, 23.07], [-6.95, -3.69, 22.14], [-8.3, -4.54, 21.18], [-5.98, -5.44, 20.13], [-5.62, -2.74, 19.4], [-6.84, -3.57, 18.37], [-3.3, -3.69, 31.71], [-2.84, -1.08, 30.59], [-4.21, -1.95, 29.76], [-4.67, -4.57, 28.8], [-4.21, -1.95, 27.78], [-5.59, -2.83, 26.88], [-3.3, -3.7, 25.92], [-2.84, -1.08, 24.96], [-4.22, -1.95, 24.03], [-4.66, -4.57, 23.03], [-4.23, -1.95, 22.17], [-5.54, -2.85, 21.22], [-3.26, -3.9, 19.86], [-2.91, -1.17, 19.62], [-4.37, -1.8, 18.7], [-7.87, -1.95, 31.71], [-3.75, -6.32, 30.59], [-1.47, -0.2, 29.76], [-1.93, -2.83, 28.8], [-1.47, -0.21, 27.78], [-2.84, -1.08, 26.88], [-7.87, -1.95, 25.92], [-3.76, -6.32, 24.96], [-1.47, -0.21, 24.03], [-1.94, -2.85, 23.05], [-1.48, -0.2, 22.17], [-2.86, -1.05, 21.29], [-7.91, -2.03, 20.25], [-3.82, -6.61, 19.36], [-1.51, -0.35, 18.56], [-5.13, -0.2, 31.71], [-8.33, -4.57, 30.59], [-9.7, -5.44, 29.76], [-6.5, -1.08, 28.8], [-9.7, -5.44, 27.78], [-3.76, -6.32, 26.88], [-5.13, -0.21, 25.92], [-8.33, -4.57, 24.96], [-9.7, -5.44, 24.03], [-6.51, -1.09, 23.07], [-9.71, -5.45, 22.11], [-3.77, -6.37, 21.22], [-5.15, -0.08, 20.25], [-8.1, -4.53, 19.42], [-10.01, -6.12, 18.14]], "largest_force_eV_per_A": 0.03}, "notes_on_the_results": {"warnings": ["The crystals have begun to react or mix, and the values include that. These atoms have lost at least half of their shortest bonds to their own crystal, and are bonded to the other: 1 B of YB₂ (from B to Co).", "Co₂Si relaxed to a volume 6% under that of the measured structure from which it started."]}, "run_times": ["structure search with the learned potential PET-MAD and D3 (120 atoms): 286 s on 16 vCPUs (AMD EPYC).", "r²SCAN+rVV10 relaxation of a slab in our DFT code, 5 runs (60 to 120 atoms): 50 to 366 s each on 16 vCPUs (Intel Xeon).", "r²SCAN+rVV10 single point of a slab in our DFT code, 5 runs (60 to 120 atoms): 53 to 860 s each on 16 vCPUs (Intel Xeon).", "r²SCAN+rVV10 relaxation of a slab in our DFT code, 2 runs (120 atoms): 1,371 s each on 16 vCPUs (Intel Xeon).", "r²SCAN+rVV10 single point of a slab in our DFT code, 2 runs (120 atoms): 1,304 to 2,809 s each on 16 vCPUs (Intel Xeon)."]}